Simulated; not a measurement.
{"material": "amorphous Zr₀.₆Mg₀.₄O₁.₆ on GaN", "family": "amorphous insulators on GaN and silicon carbide", "design": {"channel": "GaN", "host": "Zr", "guest": "Mg", "share": 0.4, "nitrogen": 0}, "what": "one periodic stack of amorphous Zr₀.₆Mg₀.₄O₁.₆ and GaN(0001), with two interfaces", "formula": "Ga120Mg18Zr27H18N120O81", "method": "Quenched from the melt with the learned potential PET-MAD, and partly relaxed in r²SCAN with the channel's inner planes held. The barriers use this stack's line-up, HSE06 edges for the channel, and dielectric-dependent PBE0 edges for the vibrating glass. The channel is two mirrored halves, whose backs are capped with hydrogen and face each other across a gap.", "check_against_measurements": {"summary": "Barriers for holes were compared with 18 photoemission values from three groups, mostly of simple oxides on GaN. A change of insulator within one group's values was 0.63 eV off, against 1.03 eV for predicting no change, but among the metal oxides alone it was hardly better than predicting no change. Barriers for electrons failed the same check (1.6 eV off, no better than no change), and oxynitrides, the interface's own dipole and the other properties are unchecked.", "properties": {"barrier for holes": {"bar": "missed, with an error in a change of 0.63 eV, where 0.5 was allowed and predicting no change gives 1.03", "least_change_taken_as_resolved": "0.65 eV"}}, "failed": {"barrier for electrons": "an error in a change of 1.63 eV, against a bar of 0.50 and 1.60 for predicting no change"}}, "known_limit": "Against 12 measured cases on GaN and SiC, ten of this method's conduction edges were within about 0.8 eV, as often high as low. MgO's was about 3 eV too low, and that of an oxide of Al and Ti 1.5 eV too high. So a change in the barrier for electrons between insulators was no better than predicting none.", "caveats": ["By our own rule, a cell is partly crystallised if its cations' strongest Bragg peak is over half a perfect crystal's. Glassy ones have 0.15 to 0.4 of it, and some lie between.", "The hybrid's gaps of these glasses can miss those of real films by about 2 eV either way. Silica's is 9.9 eV against a measured 8.9 (Afanas'ev and Stesmans, 2000), and MgO's barriers on GaN are 2.3 eV for holes and 0.1 for electrons, against a measured 1.2 and 2.8 (Supardan and colleagues, 2019)."], "against_photoemission": "This very pair wasn't compared. In the check's ZrO₂ on GaN, the insulator's conduction edge over the channel's valence edge is 0.32 eV below one group's measured value, and the barrier for holes is 0.75 eV above one group's measured value. This design may miss by another amount.", "quench_ps": 13.8, "partly_crystallised": false, "strongest_bragg_peak_of_the_cations": 0.271, "barriers_ev": {"electrons": 1.625, "holes": 1.224}, "r2scan_gap_at_one_k_point_ev": 2.134, "largest_force_left_ev_angstrom": 0.197, "structure_from_learned_potential": {"lattice_angstrom": [[9.567, 5.524, 0.0], [-9.567, 5.524, 0.0], [0.0, 0.0, 46.962]], "sites_fractional": [["Ga", 0.9975, 0.4994, 0.5959], ["Ga", 0.1659, 0.8352, 0.5969], ["Ga", 0.0004, 0.0035, 0.5982], ["Ga", 0.167, 0.3363, 0.5956], ["Ga", 0.3317, 0.6667, 0.5961], ["Ga", 0.3336, 0.1666, 0.5968], ["Ga", 0.5002, 0.5021, 0.5976], ["Ga", 0.6685, 0.8373, 0.5982], ["Ga", 0.4997, 0.0024, 0.5965], ["Ga", 0.6673, 0.3365, 0.597], ["Ga", 0.8342, 0.6697, 0.5971], ["Ga", 0.8361, 0.1692, 0.5966], ["N", 0.1659, 0.6685, 0.5836], ["N", 0.3323, 0.9998, 0.5832], ["N", 0.1667, 0.1676, 0.5835], ["N", 0.3343, 0.5021, 0.5831], ["N", 0.5005, 0.8349, 0.5842], ["N", 0.4996, 0.3351, 0.5842], ["N", 0.6672, 0.6702, 0.5841], ["N", 0.8335, 0.0008, 0.584], ["N", 0.668, 0.1691, 0.5837], ["N", 0.8327, 0.5025, 0.5831], ["N", 0.001, 0.8375, 0.584], ["N", 0.9999, 0.3347, 0.5826], ["Ga", 0.1666, 0.6671, 0.5419], ["Ga", 0.3331, 0.9999, 0.5419], ["Ga", 0.1664, 0.1662, 0.5421], ["Ga", 0.3337, 0.5002, 0.5418], ["Ga", 0.5006, 0.8337, 0.5423], ["Ga", 0.5, 0.3336, 0.5423], ["Ga", 0.6668, 0.6673, 0.5424], ["Ga", 0.8335, 0.9998, 0.5423], ["Ga", 0.6671, 0.1672, 0.5421], ["Ga", 0.8331, 0.5003, 0.5419], ["Ga", 0.0001, 0.8341, 0.5423], ["Ga", 0.9999, 0.3333, 0.5415], ["N", 0.0, 0.5, 0.5285], ["N", 0.1667, 0.8333, 0.5285], ["N", 0.0, 0.0, 0.5285], ["N", 0.1667, 0.3333, 0.5285], ["N", 0.3333, 0.6667, 0.5285], ["N", 0.3333, 0.1667, 0.5285], ["N", 0.5, 0.5, 0.5285], ["N", 0.6667, 0.8333, 0.5285], ["N", 0.5, 0.0, 0.5285], ["N", 0.6667, 0.3333, 0.5285], ["N", 0.8333, 0.6667, 0.5285], ["N", 0.8333, 0.1667, 0.5285], ["Ga", 0.0, 0.5, 0.4868], ["Ga", 0.1667, 0.8333, 0.4868], ["Ga", 0.0, 0.0, 0.4868], ["Ga", 0.1667, 0.3333, 0.4868], ["Ga", 0.3333, 0.6667, 0.4868], ["Ga", 0.3333, 0.1667, 0.4868], ["Ga", 0.5, 0.5, 0.4868], ["Ga", 0.6667, 0.8333, 0.4868], ["Ga", 0.5, 0.0, 0.4868], ["Ga", 0.6667, 0.3333, 0.4868], ["Ga", 0.8333, 0.6667, 0.4868], ["Ga", 0.8333, 0.1667, 0.4868], ["N", 0.1667, 0.6667, 0.4732], ["N", 0.3333, 1.0, 0.4732], ["N", 0.1667, 0.1667, 0.4732], ["N", 0.3333, 0.5, 0.4732], ["N", 0.5, 0.8333, 0.4732], ["N", 0.5, 0.3333, 0.4732], ["N", 0.6667, 0.6667, 0.4732], ["N", 0.8333, 1.0, 0.4732], ["N", 0.6667, 0.1667, 0.4732], ["N", 0.8333, 0.5, 0.4732], ["N", 0.0, 0.8333, 0.4732], ["N", 1.0, 0.3333, 0.4732], ["Ga", 0.1667, 0.6667, 0.4315], ["Ga", 0.3333, 1.0, 0.4315], ["Ga", 0.1667, 0.1667, 0.4315], ["Ga", 0.3333, 0.5, 0.4315], ["Ga", 0.5, 0.8333, 0.4315], ["Ga", 0.5, 0.3333, 0.4315], ["Ga", 0.6667, 0.6667, 0.4315], ["Ga", 0.8333, 1.0, 0.4315], ["Ga", 0.6667, 0.1667, 0.4315], ["Ga", 0.8333, 0.5, 0.4315], ["Ga", 0.0, 0.8333, 0.4315], ["Ga", 1.0, 0.3333, 0.4315], ["N", 0.0, 0.5, 0.4179], ["N", 0.1667, 0.8333, 0.4179], ["N", 0.0, 0.0, 0.4179], ["N", 0.1667, 0.3333, 0.4179], ["N", 0.3333, 0.6667, 0.4179], ["N", 0.3333, 0.1667, 0.4179], ["N", 0.5, 0.5, 0.4179], ["N", 0.6667, 0.8333, 0.4179], ["N", 0.5, 0.0, 0.4179], ["N", 0.6667, 0.3333, 0.4179], ["N", 0.8333, 0.6667, 0.4179], ["N", 0.8333, 0.1667, 0.4179], ["Ga", 0.0, 0.5, 0.3762], ["Ga", 0.1667, 0.8333, 0.3762], ["Ga", 0.0, 0.0, 0.3762], ["Ga", 0.1667, 0.3333, 0.3762], ["Ga", 0.3333, 0.6667, 0.3762], ["Ga", 0.3333, 0.1667, 0.3762], ["Ga", 0.5, 0.5, 0.3762], ["Ga", 0.6667, 0.8333, 0.3762], ["Ga", 0.5, 0.0, 0.3762], ["Ga", 0.6667, 0.3333, 0.3762], ["Ga", 0.8333, 0.6667, 0.3762], ["Ga", 0.8333, 0.1667, 0.3762], ["N", 0.1667, 0.6667, 0.3626], ["N", 0.3333, 1.0, 0.3626], ["N", 0.1667, 0.1667, 0.3626], ["N", 0.3333, 0.5, 0.3626], ["N", 0.5, 0.8333, 0.3626], ["N", 0.5, 0.3333, 0.3626], ["N", 0.6667, 0.6667, 0.3626], ["N", 0.8333, 1.0, 0.3626], ["N", 0.6667, 0.1667, 0.3626], ["N", 0.8333, 0.5, 0.3626], ["N", 0.0, 0.8333, 0.3626], ["N", 1.0, 0.3333, 0.3626], ["H", 0.3333, 1.0, 0.3409], ["H", 0.1667, 0.1667, 0.3409], ["H", 0.3333, 0.5, 0.3409], ["H", 0.5, 0.8333, 0.3409], ["H", 0.6667, 0.6667, 0.3409], ["H", 0.6667, 0.1667, 0.3409], ["H", 0.8333, 0.5, 0.3409], ["H", 0.0, 0.8333, 0.3409], ["H", 1.0, 0.3333, 0.3409], ["Ga", 0.9964, 0.4998, 0.0008], ["Ga", 0.1708, 0.8387, 0.0013], ["Ga", 0.9997, 0.0002, 0.0015], ["Ga", 0.168, 0.3359, 0.9992], ["Ga", 0.3353, 0.671, 0.0021], ["Ga", 0.3313, 0.1725, 0.998], ["Ga", 0.503, 0.5053, 0.9977], ["Ga", 0.6685, 0.8385, 0.0004], ["Ga", 0.5021, 0.0076, 0.0001], ["Ga", 0.667, 0.3377, 0.9995], ["Ga", 0.833, 0.6715, 0.0017], ["Ga", 0.8328, 0.1667, 0.0005], ["N", 0.1646, 0.6679, 0.0136], ["N", 0.3342, 0.0073, 0.0138], ["N", 0.1661, 0.1699, 0.0134], ["N", 0.3355, 0.5009, 0.0134], ["N", 0.5014, 0.8401, 0.0139], ["N", 0.5001, 0.337, 0.012], ["N", 0.6654, 0.6699, 0.0138], ["N", 0.8345, 0.0028, 0.0142], ["N", 0.6698, 0.1736, 0.0137], ["N", 0.8324, 0.5032, 0.0138], ["N", 0.0018, 0.8347, 0.0146], ["N", 0.0005, 0.3341, 0.0134], ["Ga", 0.1662, 0.6668, 0.0555], ["Ga", 0.3338, 0.0016, 0.0552], ["Ga", 0.1673, 0.1675, 0.0551], ["Ga", 0.334, 0.4994, 0.055], ["Ga", 0.5006, 0.8347, 0.0554], ["Ga", 0.4998, 0.3338, 0.0544], ["Ga", 0.6657, 0.6666, 0.0553], ["Ga", 0.8334, 0.0003, 0.0556], ["Ga", 0.6671, 0.1678, 0.0552], ["Ga", 0.833, 0.5, 0.0555], ["Ga", 0.0004, 0.8335, 0.0558], ["Ga", 0.0004, 0.333, 0.0552], ["N", 0.0, 0.5, 0.0689], ["N", 0.1667, 0.8333, 0.0689], ["N", 0.0, 0.0, 0.0689], ["N", 0.1667, 0.3333, 0.0689], ["N", 0.3333, 0.6667, 0.0689], ["N", 0.3333, 0.1667, 0.0689], ["N", 0.5, 0.5, 0.0689], ["N", 0.6667, 0.8333, 0.0689], ["N", 0.5, 0.0, 0.0689], ["N", 0.6667, 0.3333, 0.0689], ["N", 0.8333, 0.6667, 0.0689], ["N", 0.8333, 0.1667, 0.0689], ["Ga", 0.0, 0.5, 0.1106], ["Ga", 0.1667, 0.8333, 0.1106], ["Ga", 0.0, 0.0, 0.1106], ["Ga", 0.1667, 0.3333, 0.1106], ["Ga", 0.3333, 0.6667, 0.1106], ["Ga", 0.3333, 0.1667, 0.1106], ["Ga", 0.5, 0.5, 0.1106], ["Ga", 0.6667, 0.8333, 0.1106], ["Ga", 0.5, 0.0, 0.1106], ["Ga", 0.6667, 0.3333, 0.1106], ["Ga", 0.8333, 0.6667, 0.1106], ["Ga", 0.8333, 0.1667, 0.1106], ["N", 0.1667, 0.6667, 0.1242], ["N", 0.3333, 1.0, 0.1242], ["N", 0.1667, 0.1667, 0.1242], ["N", 0.3333, 0.5, 0.1242], ["N", 0.5, 0.8333, 0.1242], ["N", 0.5, 0.3333, 0.1242], ["N", 0.6667, 0.6667, 0.1242], ["N", 0.8333, 1.0, 0.1242], ["N", 0.6667, 0.1667, 0.1242], ["N", 0.8333, 0.5, 0.1242], ["N", 0.0, 0.8333, 0.1242], ["N", 1.0, 0.3333, 0.1242], ["Ga", 0.1667, 0.6667, 0.1659], ["Ga", 0.3333, 1.0, 0.1659], ["Ga", 0.1667, 0.1667, 0.1659], ["Ga", 0.3333, 0.5, 0.1659], ["Ga", 0.5, 0.8333, 0.1659], ["Ga", 0.5, 0.3333, 0.1659], ["Ga", 0.6667, 0.6667, 0.1659], ["Ga", 0.8333, 1.0, 0.1659], ["Ga", 0.6667, 0.1667, 0.1659], ["Ga", 0.8333, 0.5, 0.1659], ["Ga", 0.0, 0.8333, 0.1659], ["Ga", 1.0, 0.3333, 0.1659], ["N", 0.0, 0.5, 0.1795], ["N", 0.1667, 0.8333, 0.1795], ["N", 0.0, 0.0, 0.1795], ["N", 0.1667, 0.3333, 0.1795], ["N", 0.3333, 0.6667, 0.1795], ["N", 0.3333, 0.1667, 0.1795], ["N", 0.5, 0.5, 0.1795], ["N", 0.6667, 0.8333, 0.1795], ["N", 0.5, 0.0, 0.1795], ["N", 0.6667, 0.3333, 0.1795], ["N", 0.8333, 0.6667, 0.1795], ["N", 0.8333, 0.1667, 0.1795], ["Ga", 0.0, 0.5, 0.2212], ["Ga", 0.1667, 0.8333, 0.2212], ["Ga", 0.0, 0.0, 0.2212], ["Ga", 0.1667, 0.3333, 0.2212], ["Ga", 0.3333, 0.6667, 0.2212], ["Ga", 0.3333, 0.1667, 0.2212], ["Ga", 0.5, 0.5, 0.2212], ["Ga", 0.6667, 0.8333, 0.2212], ["Ga", 0.5, 0.0, 0.2212], ["Ga", 0.6667, 0.3333, 0.2212], ["Ga", 0.8333, 0.6667, 0.2212], ["Ga", 0.8333, 0.1667, 0.2212], ["N", 0.1667, 0.6667, 0.2348], ["N", 0.3333, 1.0, 0.2348], ["N", 0.1667, 0.1667, 0.2348], ["N", 0.3333, 0.5, 0.2348], ["N", 0.5, 0.8333, 0.2348], ["N", 0.5, 0.3333, 0.2348], ["N", 0.6667, 0.6667, 0.2348], ["N", 0.8333, 1.0, 0.2348], ["N", 0.6667, 0.1667, 0.2348], ["N", 0.8333, 0.5, 0.2348], ["N", 0.0, 0.8333, 0.2348], ["N", 1.0, 0.3333, 0.2348], ["H", 0.3333, 1.0, 0.2566], ["H", 0.1667, 0.1667, 0.2566], ["H", 0.3333, 0.5, 0.2566], ["H", 0.5, 0.8333, 0.2566], ["H", 0.6667, 0.6667, 0.2566], ["H", 0.6667, 0.1667, 0.2566], ["H", 0.8333, 0.5, 0.2566], ["H", 0.0, 0.8333, 0.2566], ["H", 1.0, 0.3333, 0.2566], ["O", 0.0056, 0.4947, 0.635], ["O", 0.1771, 0.0151, 0.682], ["O", 0.4506, 0.8721, 0.8585], ["O", 0.1653, 0.2172, 0.7964], ["O", 0.5716, 0.8183, 0.9092], ["Mg", 0.0046, 0.3355, 0.6563], ["O", 0.2715, 0.9806, 0.743], ["O", 0.3093, 0.8145, 0.684], ["O", 0.1816, 0.8612, 0.9613], ["O", 0.7109, 0.1435, 0.9065], ["O", 0.6978, 0.0657, 0.6844], ["Mg", 0.1187, 0.1519, 0.9395], ["O", 0.5003, 0.5211, 0.6365], ["O", 0.0747, 0.9442, 0.7874], ["Mg", 0.4825, 0.4853, 0.7136], ["O", 0.9272, 0.656, 0.734], ["Zr", 0.2944, 0.1343, 0.7174], ["Mg", 0.8056, 0.29, 0.8717], ["Zr", 0.8178, 0.3099, 0.9365], ["O", 0.7032, 0.5059, 0.8272], ["Mg", 0.6596, 0.1853, 0.71], ["O", 0.1641, 0.6389, 0.7409], ["O", 0.622, 0.2283, 0.8549], ["O", 0.8679, 0.6572, 0.788], ["O", 0.3409, 0.6715, 0.8071], ["O", 0.3376, 0.5571, 0.9134], ["O", 0.6638, 0.5535, 0.6904], ["O", 0.9169, 0.2187, 0.856], ["Mg", 0.5261, 0.0581, 0.8807], ["Zr", 0.3377, 0.3295, 0.7718], ["O", 0.8441, 0.8503, 0.6851], ["O", 0.8453, 0.672, 0.6359], ["Zr", 0.005, 0.5824, 0.8907], ["Zr", 0.3645, 0.7469, 0.8935], ["O", 0.0355, 0.4131, 0.8025], ["O", 0.8403, 0.6848, 0.9621], ["Zr", 0.892, 0.5194, 0.8131], ["O", 0.1128, 0.6881, 0.7997], ["O", 0.6623, 0.8464, 0.6388], ["Mg", 0.9922, 0.8393, 0.6597], ["O", 0.9968, 0.0081, 0.6382], ["O", 0.6785, 0.3418, 0.6364], ["O", 0.3292, 0.6642, 0.6364], ["Zr", 0.0172, 0.8405, 0.9396], ["Zr", 0.7937, 0.717, 0.7211], ["O", 0.9932, 0.3958, 0.9079], ["O", 0.4977, 0.0246, 0.6354], ["O", 0.11, 0.1413, 0.8498], ["O", 0.9823, 0.6496, 0.6796], ["Zr", 0.0184, 0.2366, 0.8211], ["Zr", 0.2568, 0.1279, 0.8763], ["Zr", 0.8268, 0.01, 0.6678], ["Mg", 0.3782, 0.3993, 0.9257], ["Mg", 0.6749, 0.1724, 0.6519], ["O", 0.4495, 0.9538, 0.8042], ["Zr", 0.6732, 0.6256, 0.791], ["O", 0.3152, 0.1818, 0.9582], ["O", 0.4136, 0.2764, 0.8513], ["O", 0.2474, 0.9741, 0.8454], ["Mg", 0.5061, 0.6863, 0.9427], ["O", 0.7486, 0.3341, 0.7972], ["O", 0.6658, 0.7869, 0.7999], ["Mg", 0.0513, 0.773, 0.7686], ["O", 0.1446, 0.1684, 0.7394], ["O", 0.6915, 0.3677, 0.9589], ["O", 0.1688, 0.3373, 0.9588], ["Mg", 0.5175, 0.8207, 0.7918], ["O", 0.8134, 0.1545, 0.9605], ["O", 0.4874, 0.4437, 0.7982], ["O", 0.6676, 0.8456, 0.9615], ["Mg", 0.0259, 0.1921, 0.885], ["Zr", 0.5572, 0.3006, 0.8202], ["Zr", 0.1828, 0.1934, 0.6591], ["O", 0.957, 0.3455, 0.7391], ["O", 0.394, 0.9213, 0.9095], ["Zr", 0.9946, 0.0409, 0.7677], ["O", 0.5606, 0.4814, 0.9056], ["Zr", 0.172, 0.5117, 0.9401], ["O", 0.9838, 0.4705, 0.9612], ["O", 0.9089, 0.6825, 0.9095], ["O", 0.1106, 0.4895, 0.6882], ["Zr", 0.711, 0.5311, 0.9328], ["O", 0.1666, 0.8303, 0.6373], ["O", 0.3335, 0.6574, 0.9633], ["O", 0.8398, 0.1715, 0.636], ["O", 0.4353, 0.169, 0.9014], ["O", 0.5247, 0.5229, 0.9578], ["O", 0.1851, 0.6798, 0.8643], ["Zr", 0.1546, 0.6543, 0.6604], ["O", 0.8879, 0.1237, 0.7896], ["Zr", 0.3451, 0.9951, 0.6629], ["O", 0.3976, 0.1717, 0.7915], ["Zr", 0.4463, 0.0217, 0.7652], ["O", 0.9206, 0.0523, 0.9138], ["Mg", 0.1217, 0.3216, 0.7181], ["O", 0.4502, 0.6415, 0.6975], ["O", 0.0072, 0.1855, 0.6822], ["Zr", 0.1964, 0.5675, 0.7792], ["Zr", 0.2885, 0.8197, 0.8316], ["O", 0.4466, 0.8442, 0.7535], ["O", 0.9153, 0.4845, 0.8541], ["O", 0.1598, 0.3295, 0.6346], ["O", 0.4367, 0.3123, 0.7373], ["Mg", 0.5723, 0.3452, 0.8816], ["Mg", 0.8176, 0.2434, 0.7705], ["O", 0.6277, 0.6088, 0.7465], ["Zr", 0.4965, 0.6707, 0.6569], ["O", 0.0013, 0.986, 0.9624], ["Mg", 0.2098, 0.0773, 0.8152], ["O", 0.3157, 0.1466, 0.636], ["O", 0.7657, 0.4135, 0.9046], ["Zr", 0.7749, 0.5075, 0.6637], ["O", 0.17, 0.6701, 0.9178], ["O", 0.2916, 0.3099, 0.6923], ["O", 0.5027, 0.0429, 0.9622], ["O", 0.8638, 0.8932, 0.743], ["O", 0.2706, 0.4555, 0.7544], ["O", 0.7988, 0.3704, 0.6914], ["Mg", 0.3554, 0.7352, 0.7196], ["O", 0.4628, 0.1316, 0.6934], ["Zr", 0.3571, 0.0377, 0.9374], ["Zr", 0.9795, 0.5124, 0.7179], ["Zr", 0.7328, 0.9879, 0.9285], ["O", 0.6357, 0.1506, 0.7499], ["O", 0.2132, 0.2516, 0.9035], ["O", 0.1592, 0.9836, 0.9124]]}, "structure_after_r2scan": {"lattice_angstrom": [[9.567, 5.524, 0.0], [-9.567, 5.524, 0.0], [0.0, 0.0, 46.962]], "sites_fractional": [["Ga", 0.998, 0.4978, 0.5964], ["Ga", 0.1661, 0.8334, 0.5973], ["Ga", 0.0004, 0.0019, 0.5985], ["Ga", 0.1674, 0.3349, 0.5961], ["Ga", 0.3322, 0.6654, 0.5966], ["Ga", 0.3339, 0.1654, 0.597], ["Ga", 0.5004, 0.5011, 0.5978], ["Ga", 0.6685, 0.836, 0.5986], ["Ga", 0.4999, 0.001, 0.5965], ["Ga", 0.6681, 0.3355, 0.5976], ["Ga", 0.8339, 0.6679, 0.5976], ["Ga", 0.8367, 0.1679, 0.5969], ["N", 0.1664, 0.6669, 0.5838], ["N", 0.3324, 0.9985, 0.5833], ["N", 0.1669, 0.1663, 0.5837], ["N", 0.3345, 0.5009, 0.5833], ["N", 0.5007, 0.8336, 0.5843], ["N", 0.5005, 0.3341, 0.5844], ["N", 0.6675, 0.6692, 0.5843], ["N", 0.8338, 0.9996, 0.5841], ["N", 0.6685, 0.1682, 0.5839], ["N", 0.8333, 0.5013, 0.5835], ["N", 0.001, 0.8358, 0.5843], ["N", 0.0004, 0.3335, 0.5828], ["Ga", 0.1667, 0.6668, 0.5421], ["Ga", 0.333, 0.9997, 0.542], ["Ga", 0.1664, 0.1662, 0.5423], ["Ga", 0.3337, 0.5001, 0.542], ["Ga", 0.5005, 0.8334, 0.5424], ["Ga", 0.5001, 0.3336, 0.5425], ["Ga", 0.6669, 0.6673, 0.5426], ["Ga", 0.8334, 0.9996, 0.5424], ["Ga", 0.6672, 0.1672, 0.5423], ["Ga", 0.8332, 0.5002, 0.5421], ["Ga", 0.0001, 0.8339, 0.5425], ["Ga", 1.0, 0.3333, 0.5417], ["N", 0.0, 0.5, 0.5285], ["N", 0.1667, 0.8333, 0.5285], ["N", 0.0, 0.0, 0.5285], ["N", 0.1667, 0.3333, 0.5285], ["N", 0.3333, 0.6667, 0.5285], ["N", 0.3333, 0.1667, 0.5285], ["N", 0.5, 0.5, 0.5285], ["N", 0.6667, 0.8333, 0.5285], ["N", 0.5, 0.0, 0.5285], ["N", 0.6667, 0.3333, 0.5285], ["N", 0.8333, 0.6667, 0.5285], ["N", 0.8333, 0.1667, 0.5285], ["Ga", 0.0, 0.5, 0.4868], ["Ga", 0.1667, 0.8333, 0.4868], ["Ga", 0.0, 0.0, 0.4868], ["Ga", 0.1667, 0.3333, 0.4868], ["Ga", 0.3333, 0.6667, 0.4868], ["Ga", 0.3333, 0.1667, 0.4868], ["Ga", 0.5, 0.5, 0.4868], ["Ga", 0.6667, 0.8333, 0.4868], ["Ga", 0.5, 0.0, 0.4868], ["Ga", 0.6667, 0.3333, 0.4868], ["Ga", 0.8333, 0.6667, 0.4868], ["Ga", 0.8333, 0.1667, 0.4868], ["N", 0.1667, 0.6667, 0.4732], ["N", 0.3333, 1.0, 0.4732], ["N", 0.1667, 0.1667, 0.4732], ["N", 0.3333, 0.5, 0.4732], ["N", 0.5, 0.8333, 0.4732], ["N", 0.5, 0.3333, 0.4732], ["N", 0.6667, 0.6667, 0.4732], ["N", 0.8333, 1.0, 0.4732], ["N", 0.6667, 0.1667, 0.4732], ["N", 0.8333, 0.5, 0.4732], ["N", 0.0, 0.8333, 0.4732], ["N", 1.0, 0.3333, 0.4732], ["Ga", 0.1667, 0.6667, 0.4315], ["Ga", 0.3333, 1.0, 0.4315], ["Ga", 0.1667, 0.1667, 0.4315], ["Ga", 0.3333, 0.5, 0.4315], ["Ga", 0.5, 0.8333, 0.4315], ["Ga", 0.5, 0.3333, 0.4315], ["Ga", 0.6667, 0.6667, 0.4315], ["Ga", 0.8333, 1.0, 0.4315], ["Ga", 0.6667, 0.1667, 0.4315], ["Ga", 0.8333, 0.5, 0.4315], ["Ga", 0.0, 0.8333, 0.4315], ["Ga", 1.0, 0.3333, 0.4315], ["N", 0.0, 0.5, 0.4179], ["N", 0.1667, 0.8333, 0.4179], ["N", 0.0, 0.0, 0.4179], ["N", 0.1667, 0.3333, 0.4179], ["N", 0.3333, 0.6667, 0.4179], ["N", 0.3333, 0.1667, 0.4179], ["N", 0.5, 0.5, 0.4179], ["N", 0.6667, 0.8333, 0.4179], ["N", 0.5, 0.0, 0.4179], ["N", 0.6667, 0.3333, 0.4179], ["N", 0.8333, 0.6667, 0.4179], ["N", 0.8333, 0.1667, 0.4179], ["Ga", 0.0, 0.5, 0.3762], ["Ga", 0.1667, 0.8333, 0.3762], ["Ga", 0.0, 0.0, 0.3762], ["Ga", 0.1667, 0.3333, 0.3762], ["Ga", 0.3333, 0.6667, 0.3762], ["Ga", 0.3333, 0.1667, 0.3762], ["Ga", 0.5, 0.5, 0.3762], ["Ga", 0.6667, 0.8333, 0.3762], ["Ga", 0.5, 0.0, 0.3762], ["Ga", 0.6667, 0.3333, 0.3762], ["Ga", 0.8333, 0.6667, 0.3762], ["Ga", 0.8333, 0.1667, 0.3762], ["N", 0.1667, 0.6667, 0.3626], ["N", 0.3333, 1.0, 0.3626], ["N", 0.1667, 0.1667, 0.3626], ["N", 0.3333, 0.5, 0.3626], ["N", 0.5, 0.8333, 0.3626], ["N", 0.5, 0.3333, 0.3626], ["N", 0.6667, 0.6667, 0.3626], ["N", 0.8333, 1.0, 0.3626], ["N", 0.6667, 0.1667, 0.3626], ["N", 0.8333, 0.5, 0.3626], ["N", 0.0, 0.8333, 0.3626], ["N", 1.0, 0.3333, 0.3626], ["H", 0.3333, 1.0, 0.3409], ["H", 0.1667, 0.1667, 0.3409], ["H", 0.3333, 0.5, 0.3409], ["H", 0.5, 0.8333, 0.3409], ["H", 0.6667, 0.6667, 0.3409], ["H", 0.6667, 0.1667, 0.3409], ["H", 0.8333, 0.5, 0.3409], ["H", 0.0, 0.8333, 0.3409], ["H", 1.0, 0.3333, 0.3409], ["Ga", 0.9952, 0.4943, 0.0003], ["Ga", 0.1636, 0.8338, 0.9991], ["Ga", 0.0014, 0.001, 0.0008], ["Ga", 0.1669, 0.3325, 0.0008], ["Ga", 0.333, 0.6648, 0.0001], ["Ga", 0.3331, 0.1663, 0.9995], ["Ga", 0.504, 0.5008, 0.9994], ["Ga", 0.6652, 0.8311, 0.0004], ["Ga", 0.4994, 0.0001, 0.9999], ["Ga", 0.6668, 0.3341, 0.0004], ["Ga", 0.8328, 0.6699, 0.0012], ["Ga", 0.8313, 0.1604, 0.9998], ["N", 0.1637, 0.6649, 0.0123], ["N", 0.3313, 0.9988, 0.0136], ["N", 0.1682, 0.1675, 0.0141], ["N", 0.3356, 0.4985, 0.0136], ["N", 0.4981, 0.8326, 0.0136], ["N", 0.5003, 0.3325, 0.0132], ["N", 0.6664, 0.6669, 0.0146], ["N", 0.8326, 0.9974, 0.0138], ["N", 0.6679, 0.1677, 0.0134], ["N", 0.8332, 0.5015, 0.0137], ["N", 0.0002, 0.834, 0.0143], ["N", 0.9975, 0.3286, 0.0139], ["Ga", 0.1664, 0.6669, 0.0546], ["Ga", 0.3329, 0.9998, 0.0549], ["Ga", 0.1672, 0.1668, 0.0553], ["Ga", 0.3342, 0.4998, 0.055], ["Ga", 0.4997, 0.8334, 0.055], ["Ga", 0.4997, 0.3333, 0.0549], ["Ga", 0.6665, 0.6668, 0.0555], ["Ga", 0.8333, 0.9997, 0.0552], ["Ga", 0.6668, 0.1668, 0.055], ["Ga", 0.8334, 0.5004, 0.0553], ["Ga", 0.0004, 0.8335, 0.0554], ["Ga", 0.9995, 0.3323, 0.0552], ["N", 0.0, 0.5, 0.0689], ["N", 0.1667, 0.8333, 0.0689], ["N", 0.0, 0.0, 0.0689], ["N", 0.1667, 0.3333, 0.0689], ["N", 0.3333, 0.6667, 0.0689], ["N", 0.3333, 0.1667, 0.0689], ["N", 0.5, 0.5, 0.0689], ["N", 0.6667, 0.8333, 0.0689], ["N", 0.5, 0.0, 0.0689], ["N", 0.6667, 0.3333, 0.0689], ["N", 0.8333, 0.6667, 0.0689], ["N", 0.8333, 0.1667, 0.0689], ["Ga", 0.0, 0.5, 0.1106], ["Ga", 0.1667, 0.8333, 0.1106], ["Ga", 0.0, 0.0, 0.1106], ["Ga", 0.1667, 0.3333, 0.1106], ["Ga", 0.3333, 0.6667, 0.1106], ["Ga", 0.3333, 0.1667, 0.1106], ["Ga", 0.5, 0.5, 0.1106], ["Ga", 0.6667, 0.8333, 0.1106], ["Ga", 0.5, 0.0, 0.1106], ["Ga", 0.6667, 0.3333, 0.1106], ["Ga", 0.8333, 0.6667, 0.1106], ["Ga", 0.8333, 0.1667, 0.1106], ["N", 0.1667, 0.6667, 0.1242], ["N", 0.3333, 1.0, 0.1242], ["N", 0.1667, 0.1667, 0.1242], ["N", 0.3333, 0.5, 0.1242], ["N", 0.5, 0.8333, 0.1242], ["N", 0.5, 0.3333, 0.1242], ["N", 0.6667, 0.6667, 0.1242], ["N", 0.8333, 1.0, 0.1242], ["N", 0.6667, 0.1667, 0.1242], ["N", 0.8333, 0.5, 0.1242], ["N", 0.0, 0.8333, 0.1242], ["N", 1.0, 0.3333, 0.1242], ["Ga", 0.1667, 0.6667, 0.1659], ["Ga", 0.3333, 1.0, 0.1659], ["Ga", 0.1667, 0.1667, 0.1659], ["Ga", 0.3333, 0.5, 0.1659], ["Ga", 0.5, 0.8333, 0.1659], ["Ga", 0.5, 0.3333, 0.1659], ["Ga", 0.6667, 0.6667, 0.1659], ["Ga", 0.8333, 1.0, 0.1659], ["Ga", 0.6667, 0.1667, 0.1659], ["Ga", 0.8333, 0.5, 0.1659], ["Ga", 0.0, 0.8333, 0.1659], ["Ga", 1.0, 0.3333, 0.1659], ["N", 0.0, 0.5, 0.1795], ["N", 0.1667, 0.8333, 0.1795], ["N", 0.0, 0.0, 0.1795], ["N", 0.1667, 0.3333, 0.1795], ["N", 0.3333, 0.6667, 0.1795], ["N", 0.3333, 0.1667, 0.1795], ["N", 0.5, 0.5, 0.1795], ["N", 0.6667, 0.8333, 0.1795], ["N", 0.5, 0.0, 0.1795], ["N", 0.6667, 0.3333, 0.1795], ["N", 0.8333, 0.6667, 0.1795], ["N", 0.8333, 0.1667, 0.1795], ["Ga", 0.0, 0.5, 0.2212], ["Ga", 0.1667, 0.8333, 0.2212], ["Ga", 0.0, 0.0, 0.2212], ["Ga", 0.1667, 0.3333, 0.2212], ["Ga", 0.3333, 0.6667, 0.2212], ["Ga", 0.3333, 0.1667, 0.2212], ["Ga", 0.5, 0.5, 0.2212], ["Ga", 0.6667, 0.8333, 0.2212], ["Ga", 0.5, 0.0, 0.2212], ["Ga", 0.6667, 0.3333, 0.2212], ["Ga", 0.8333, 0.6667, 0.2212], ["Ga", 0.8333, 0.1667, 0.2212], ["N", 0.1667, 0.6667, 0.2348], ["N", 0.3333, 1.0, 0.2348], ["N", 0.1667, 0.1667, 0.2348], ["N", 0.3333, 0.5, 0.2348], ["N", 0.5, 0.8333, 0.2348], ["N", 0.5, 0.3333, 0.2348], ["N", 0.6667, 0.6667, 0.2348], ["N", 0.8333, 1.0, 0.2348], ["N", 0.6667, 0.1667, 0.2348], ["N", 0.8333, 0.5, 0.2348], ["N", 0.0, 0.8333, 0.2348], ["N", 1.0, 0.3333, 0.2348], ["H", 0.3333, 1.0, 0.2566], ["H", 0.1667, 0.1667, 0.2566], ["H", 0.3333, 0.5, 0.2566], ["H", 0.5, 0.8333, 0.2566], ["H", 0.6667, 0.6667, 0.2566], ["H", 0.6667, 0.1667, 0.2566], ["H", 0.8333, 0.5, 0.2566], ["H", 0.0, 0.8333, 0.2566], ["H", 1.0, 0.3333, 0.2566], ["O", 0.006, 0.4906, 0.6355], ["O", 0.1766, 0.0108, 0.6819], ["O", 0.4372, 0.8453, 0.8572], ["O", 0.1535, 0.203, 0.7969], ["O", 0.549, 0.7917, 0.9096], ["Mg", 0.0044, 0.3316, 0.657], ["O", 0.2791, 0.9812, 0.7437], ["O", 0.3077, 0.8107, 0.6842], ["O", 0.1545, 0.8537, 0.9597], ["O", 0.7049, 0.1215, 0.9065], ["O", 0.7007, 0.0651, 0.6849], ["Mg", 0.1714, 0.1776, 0.9429], ["O", 0.5002, 0.5184, 0.6368], ["O", 0.0606, 0.929, 0.7862], ["Mg", 0.4791, 0.4771, 0.7143], ["O", 0.923, 0.656, 0.7342], ["Zr", 0.2945, 0.1265, 0.7177], ["Mg", 0.8011, 0.2684, 0.8728], ["Zr", 0.8078, 0.2921, 0.9372], ["O", 0.6911, 0.4958, 0.8295], ["Mg", 0.6579, 0.1829, 0.7106], ["O", 0.1657, 0.6391, 0.7412], ["O", 0.6094, 0.2128, 0.8566], ["O", 0.8523, 0.6373, 0.789], ["O", 0.3236, 0.652, 0.8034], ["O", 0.3162, 0.5313, 0.9079], ["O", 0.6606, 0.5483, 0.6908], ["O", 0.9041, 0.1823, 0.8585], ["Mg", 0.5201, 0.036, 0.8803], ["Zr", 0.3296, 0.3146, 0.773], ["O", 0.8412, 0.8462, 0.6855], ["O", 0.8439, 0.6678, 0.6364], ["Zr", 0.9885, 0.5695, 0.8922], ["Zr", 0.3443, 0.727, 0.8925], ["O", 0.0185, 0.3908, 0.806], ["O", 0.839, 0.6863, 0.9618], ["Zr", 0.8773, 0.5021, 0.8155], ["O", 0.094, 0.6645, 0.8003], ["O", 0.6627, 0.8441, 0.639], ["Mg", 0.991, 0.8346, 0.6603], ["O", 0.9969, 0.005, 0.6385], ["O", 0.6805, 0.3388, 0.637], ["O", 0.3306, 0.6617, 0.6369], ["Zr", 0.9826, 0.8509, 0.9353], ["Zr", 0.7844, 0.7116, 0.7218], ["O", 0.9782, 0.3801, 0.9086], ["O", 0.4983, 0.0204, 0.6356], ["O", 0.0951, 0.1016, 0.8486], ["O", 0.9828, 0.6473, 0.6799], ["Zr", 0.0043, 0.2125, 0.8228], ["Zr", 0.25, 0.0943, 0.8761], ["Zr", 0.8273, 0.0067, 0.668], ["Mg", 0.3644, 0.4003, 0.8908], ["Mg", 0.6746, 0.1674, 0.652], ["O", 0.4401, 0.9373, 0.8037], ["Zr", 0.6604, 0.6118, 0.7921], ["O", 0.3247, 0.1619, 0.9602], ["O", 0.4076, 0.289, 0.8578], ["O", 0.2511, 0.9634, 0.8439], ["Mg", 0.4901, 0.6484, 0.941], ["O", 0.729, 0.3162, 0.8009], ["O", 0.6532, 0.7729, 0.8006], ["Mg", 0.0342, 0.7539, 0.7702], ["O", 0.1391, 0.154, 0.739], ["O", 0.6886, 0.3566, 0.9605], ["O", 0.1596, 0.328, 0.9612], ["Mg", 0.506, 0.8043, 0.7895], ["O", 0.8042, 0.1338, 0.96], ["O", 0.4717, 0.4337, 0.8002], ["O", 0.6508, 0.8213, 0.9616], ["Mg", 0.9915, 0.1094, 0.8843], ["Zr", 0.5446, 0.2934, 0.8238], ["Zr", 0.1829, 0.1887, 0.6593], ["O", 0.9588, 0.3679, 0.746], ["O", 0.3843, 0.9039, 0.9083], ["Zr", 0.9845, 0.0312, 0.7672], ["O", 0.5557, 0.4758, 0.9051], ["Zr", 0.1586, 0.4844, 0.9382], ["O", 0.978, 0.4513, 0.9614], ["O", 0.8919, 0.6689, 0.9095], ["O", 0.1083, 0.4841, 0.6891], ["Zr", 0.6966, 0.5189, 0.9352], ["O", 0.1663, 0.8258, 0.6376], ["O", 0.3231, 0.6321, 0.9614], ["O", 0.8407, 0.1689, 0.6363], ["O", 0.4223, 0.145, 0.9021], ["O", 0.5425, 0.5213, 0.9607], ["O", 0.1663, 0.6695, 0.864], ["Zr", 0.1542, 0.6493, 0.6609], ["O", 0.8766, 0.109, 0.7902], ["Zr", 0.3439, 0.9905, 0.6626], ["O", 0.3888, 0.1644, 0.794], ["Zr", 0.4516, 0.0222, 0.7661], ["O", 0.8773, 0.956, 0.9123], ["Mg", 0.1372, 0.3189, 0.717], ["O", 0.45, 0.6378, 0.698], ["O", 0.0095, 0.1818, 0.6827], ["Zr", 0.1671, 0.5366, 0.7779], ["Zr", 0.2782, 0.7954, 0.8299], ["O", 0.461, 0.8554, 0.7517], ["O", 0.9003, 0.4628, 0.856], ["O", 0.1593, 0.3253, 0.635], ["O", 0.4323, 0.3035, 0.7383], ["Mg", 0.5703, 0.3244, 0.8859], ["Mg", 0.8116, 0.2397, 0.7736], ["O", 0.62, 0.5979, 0.7474], ["Zr", 0.4979, 0.6679, 0.6575], ["O", 0.0129, 0.0089, 0.9619], ["Mg", 0.1919, 0.0549, 0.8148], ["O", 0.3166, 0.1443, 0.6361], ["O", 0.7535, 0.396, 0.9068], ["Zr", 0.7745, 0.5042, 0.6644], ["O", 0.1582, 0.6503, 0.9179], ["O", 0.2928, 0.3067, 0.6925], ["O", 0.4904, 0.0091, 0.9614], ["O", 0.8451, 0.8852, 0.7436], ["O", 0.2582, 0.437, 0.7539], ["O", 0.8, 0.3702, 0.6929], ["Mg", 0.3574, 0.7378, 0.72], ["O", 0.4623, 0.1265, 0.693], ["Zr", 0.3387, 0.0049, 0.9384], ["Zr", 0.9793, 0.5151, 0.7188], ["Zr", 0.7087, 0.9552, 0.9287], ["O", 0.6398, 0.1559, 0.7506], ["O", 0.189, 0.2219, 0.901], ["O", 0.1497, 0.9616, 0.9099]]}, "definitions": "The barrier for holes is the channel's valence edge less the insulator's, and that for electrons is the insulator's conduction edge less the channel's. By our own rule, the glass's valence edge passes over one filled level for every 20 anions, which in oxides usually puts it 0.2 to 0.7 eV under the highest, and with nitrogen can put it further. Its conduction edge passes over up to as many empty levels that are spread over fewer than ten atoms.", "run_times": ["r²SCAN and HSE06 on the channel's crystal (4 atoms): 11 s on 16 vCPUs (Intel Xeon).", "melt, quench and vibrations of the glass with PET-MAD, 6 runs (104 atoms): 2,075 to 2,590 s each on 4 vCPUs (AMD EPYC).", "r²SCAN relaxation of the glass in the DFT code, 6 runs (104 atoms): 105 to 315 s each on 16 vCPUs (AMD EPYC, Intel Xeon).", "levels of the glass in the DFT code, once with HSE06 and twice with dielectric-dependent PBE0, 6 runs (104 atoms): 206 to 474 s each on 16 vCPUs (AMD EPYC, Intel Xeon).", "melt and quench of the insulator on the channel with PET-MAD, 10 runs (294 atoms): 621 to 2,118 s each on 16 vCPUs (AMD EPYC, Intel Xeon).", "r²SCAN relaxation of the stack in the DFT code, 10 runs (384 atoms): 362 to 664 s each on 16 vCPUs (AMD EPYC, Intel Xeon)."]}